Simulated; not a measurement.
{"formula": "Sc3CrO6", "space_group": "R-3", "property": "relaxed structure and formation energy", "method": {"name": "r²SCAN+U (U = 1 eV on Cr)", "program": "dft", "known_error": "On oxides and halides with a U in our tests, it missed measured formation enthalpies by 0.03 eV per atom and volumes by 1% on average. Its competing phases and elements may have used any of our builds. Put on one zero, their energies agreed within 0.13 meV per atom in nine of ten, but about one magnetic run in fifty ended in another state."}, "notes": ["A learned potential took the relaxation's first steps, and DFT finished it. No distortion of lower symmetry was looked for, except any that an order of spins or orbitals brings, so the crystal may be unstable against one.", "The hull is built from a list of measured and predicted phases of these elements, in the same method. Most of those were relaxed by a learned potential and then loosely by DFT, which in a few left the potential's cell as it was.", "The energies of the metals with a U, and of O₂, F₂ and Cl₂, each have a shift that is fitted to measured formation enthalpies.", "A label such as Cr1 counts that element's sites, in the structure's order.", "The formation energy is relative to hcp Sc (ferromagnetic in r²SCAN, unlike the real metal; the moments lower that metal by about 40 meV per Sc atom), Cr's fitted energy and O₂'s fitted energy.", "Our list of phases has no other structure of this formula, so none was compared.", "In our tests on oxides, the gap in r²SCAN with a U missed measured ones by 0.5 eV on average, and was about as often too wide as too narrow.", "r²SCAN+U can choose the wrong magnetic order, or give one to a crystal that really has none."], "caution": "Some of these results are doubtful; see the notes after them.", "values": {"formation_energy_eV_per_atom": -3.561, "energy_above_hull_meV_per_atom": 0, "band_gap_eV": 3.26, "gap_is_direct": true, "least_direct_gap_eV": 3.26, "density_g_per_cm3": 4.14, "volume_Å3_per_atom": 11.36, "magnetic_order": "ferromagnetic", "kind_of_order_is_decided_in_this_method": false, "net_moment_μB_per_formula_unit": 3.0, "dimensions_of_bonding": 3, "is_polar": false, "nearest_neighbours_Å": {"Cr–O": 1.97, "Sc–O": 2.05}, "neighbours": {"Sc": "6 O at 2.05 to 2.17 Å", "Cr1": "6 O at 1.97 Å [CrO₆ octahedron, angles 85 to 95°]", "Cr2": "6 O at 2.01 Å [CrO₆ octahedron, angles 83 to 97°]", "O1": "1 Cr at 2.01 Å and 3 Sc (1 at 2.05 and 2 at 2.17 Å)", "O2": "1 Cr at 1.97 Å and 3 Sc (1 at 2.09, 1 at 2.10 and 1 at 2.14 Å)"}, "shortest_distances_of_other_pairs_Å": {"Sc–Cr": 3.03, "Sc–Sc": 3.23}, "lowest_mixture_of_other_formulas": [{"formula": "Sc2O3", "space_group": "Ia-3", "share_of_atoms": 0.75, "formation_energy_eV_per_atom": -3.946, "structure_is_from": "the Materials Project"}, {"formula": "Cr2O3", "space_group": "R-3c", "share_of_atoms": 0.25, "formation_energy_eV_per_atom": -2.375, "structure_is_from": "the Materials Project"}], "energy_above_that_mixture_meV_per_atom": -7}, "structure": {"cell": {"a": 8.773, "c": 10.225}, "sites": [["Sc", "18f", 0.0426, 0.2673, 0.2051], ["Cr", "3a", 0, 0, 0], ["Cr", "3b", 0, 0, 0.5], ["O", "18f", 0.0247, 0.2087, 0.4009], ["O", "18f", 0.0274, 0.1867, 0.8784]], "relaxed_in": "r²SCAN+U (U = 1 eV on Cr)", "before_relaxation": {"source": "a calculated one from the Alexandria database", "space_group": "R-3", "cell": {"a": 8.86, "c": 10.345}, "sites": [["Sc", "18f", 0.0423, 0.267, 0.2058], ["Cr", "3a", 0, 0, 0], ["Cr", "3b", 0, 0, 0.5], ["O", "18f", 0.025, 0.2104, 0.4011], ["O", "18f", 0.0273, 0.1868, 0.8772]]}}, "notes_on_the_results": {"notes": ["Another state ties with parallel spins, which are shown by convention.", "The lowest orders that were compared lie within 1 meV per magnetic atom of each other, so in this method the crystal would order only below about 10 K, if at all, unless other pairs of spins couple more strongly.", "Through its 6 O, Sc shares edges with 4 Sc and 2 Cr, and corners with 4 Sc (Sc–O–Sc 122 to 126°) and 2 Cr. Through its 6 O, each Cr shares edges with 6 Sc, and corners with 6 Sc.", "The relaxed crystal is itself among the listed phases, one from Alexandria.", "The magnetic order is undecided, since the lowest states are too close to rank with confidence.", "The gap depends on the order: in r²SCAN+U and on the same k-points, another state, with opposed spins and no net moment, has a gap that is 0.24 eV wider.", "Occupations of the d shells' natural orbitals, out of 1 for each spin, with U = 1 eV on Cr: Cr1, majority 0.98 × 3, 0.31 × 2 and minority 0.24 × 2, 0.10 × 3; Cr2, majority 0.98 × 3, 0.30 × 2 and minority 0.24 × 2, 0.09 × 2, 0.08.", "The band gap is direct, at the zone-boundary point k = (0.5, 0.5, 0). Both edges of the gap belong to the majority spin. Here k is in the reciprocal axes of the conventional cell."]}, "run_times": {"relaxation_and_ground_state": ["The learned potential PET-OMat, first guess at the structure, which DFT may not use (20 atoms): 12 s on 4 vCPUs (AMD EPYC).", "r²SCAN+U single point, 5 runs (20 atoms): from 11 s (54 k-points, spin-polarised) to 17 s (4×4×4 k-mesh, spin-polarised, light settings) on 4 vCPUs (AMD EPYC), summing to 76 s.", "r²SCAN+U single point, 11 runs (spin-polarised): from 13 s (20 atoms, 196 k-points) to 1.8 min (80 atoms, 54 k-points) on 16 vCPUs (AMD EPYC), summing to 6.4 min.", "r²SCAN+U relaxation (20 atoms, 54 k-points, spin-polarised, 5 steps): 14 s on 16 vCPUs (AMD EPYC).", "r²SCAN+U single point with band energies, 3 runs (20 atoms, 6×6×6 k-mesh, spin-polarised): from 16 s (bands at 62 k-points) to 18 s (bands at 45 k-points) on 16 vCPUs (AMD EPYC), summing to 50 s.", "Together these used 2.1 vCPU-hours."]}}